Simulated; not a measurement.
{"formula": "Sr2ZnP2", "space_group": "Cmc2_1", "property": "point defect", "of": {"defect": "Sr on Zn's site"}, "method": {"name": "DD-RSH-CAM supercell at one k-point, with the atoms held where r²SCAN+rVV10 left them after a search in PBEsol, and corrected for its size", "program": "VASP 6.6.1, with our DFT code for the band gap and the permittivities, and pydefect 0.10.1 for the correction"}, "notes": ["Charges from +2 to −2 were calculated, in a supercell of 50 atoms whose images lie 11.1 Å apart. There, at one mean-value k-point, away from Γ, VASP relaxed 17 defect structures with PBEsol, and then, with r²SCAN+rVV10, the best at each charge that the defect held. A relaxation stops, often at its first step in the second functional, once it is predicted to gain under 4 meV more in the first or 8 meV in the second, and that gain is counted. One that runs out of steps may have up to 50 meV left. The size correction (after Kumagai and Oba) uses a static permittivity of 14.3 to 18.2 by axis.", "An electron that might trap itself beside it wasn't sought. Only the nearest neighbours are listed, so longer bonds may be left out.", "The remaining notes are on the crystal's structure and ground state.", "The gap in r²SCAN+rVV10 is typically 20 to 30% too narrow, by our tests."], "values": {"host_band_gap_eV": 1.67, "stable_charges": [0], "transition_levels": []}, "structure": {"cell": {"a": 4.197, "b": 16.093, "c": 7.395}, "sites": [["Sr", "4a", 0, 0.0348, 0], ["Sr", "4a", 0, 0.2064, 0.3281], ["Zn", "4a", 0, 0.4054, 0.1412], ["P", "4a", 0, 0.165, 0.7215], ["P", "4a", 0, 0.4385, 0.7982]], "relaxed_in": "r²SCAN+rVV10", "starting_structure": "a calculated one from the Alexandria database"}, "ground_state": {"method": "r²SCAN+rVV10", "program": "our DFT code", "energy_above_hull_meV_per_atom": 0, "magnetic_order": "none"}, "notes_on_the_results": {"notes": ["VASP then ran DD-RSH-CAM on one of the defect's structures and on the perfect cell, with the atoms held. Those are the states that were stable in r²SCAN or might become so, and the hybrid hasn't tested any other charge. The valence-band top is the perfect cell's highest level, moved by r²SCAN's step from its k-point to the true top, and the gap of 1.7 eV is DD-RSH-CAM's by our DFT code. DD-RSH-CAM's share of exact exchange falls from 100% at short range to 12% at long range, which is the inverse of the crystal's electronic permittivity, and is half way between at 0.4 Å.", "The defect is neutral at every Fermi level, with no level found in the gap. No positive state was found to be stable in the gap. No negative state was found to be stable in the gap.", "Counting from the valence-band top, the study from r²SCAN+rVV10's energies, in HSE06's gap of 1.5 eV, has no level in the gap.", "At a charge of 0, it has 4 P at 2.78 to 2.90 Å and 2 Sr at 3.30 Å, where Zn had 4 P at 2.46 to 2.77 Å and 2 Sr at 3.14 Å."], "on_the_method": {"known_error": "This sort of defect wasn't checked systematically, but donors' levels deeper than 0.1 eV were 0.4 eV from measured ones on average, and anion vacancies' 0.2 eV."}}, "run_times": {"this_property": ["Our DFT code, r²SCAN DFPT permittivity and Born charges with their ground state (10 atoms, 120 k-points, 540-point k-mesh for the density and further k-points of its own for the field's response): 64 s on 16 vCPUs (AMD EPYC).", "Our DFT code, RPA@r²SCAN dielectric matrix at one q-point with its ground state (10 atoms, 4 k-points, 1,042 empty bands, 150 eV screening cutoff): 33 s on 16 vCPUs (Intel Xeon).", "Our DFT code, DD-RSH-CAM single point (10 atoms, 80 k-points): 68 s on 16 vCPUs (Intel Xeon).", "Our DFT code, r²SCAN single point, 2 runs (10 atoms): 15 s (160 k-points) and 18 s (48 k-points) on 4 vCPUs (AMD EPYC).", "Our DFT code, r²SCAN single point with band energies, 2 runs (10 atoms, 48 k-points): 11 s (bands at 8 k-points) and 24 s (bands at 66 k-points) on 4 vCPUs (AMD EPYC).", "Our DFT code, HSE06 single point (10 atoms, 80 k-points): 48 s on 16 vCPUs (AMD EPYC).", "Our DFT code, r²SCAN single point with band energies (10 atoms, 80 k-points, bands at 4 k-points): 19 s on 4 vCPUs (Intel Xeon).", "Our DFT code, r²SCAN DFPT Γ-point phonons, permittivity and Born charges with their ground state (10 atoms, 120 k-points, 540-point k-mesh for the density and further k-points of its own for the field's response): 68 s on 16 vCPUs (AMD EPYC).", "pydefect, finite-size charge corrections, 16 runs: 1 to 3 s each on 4 vCPUs, summing to 32 s.", "Its runs, timed or not, include those on the perfect crystal, and the semilocal search for the defect's structures."]}}